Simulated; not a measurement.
{"formula": "CdGeP2", "space_group": "I-42d", "property": "the gap, split-off energies, and Rashba and valley splittings of an insulator", "method": {"name": "a study of the band edges with spin–orbit coupling, starting from the crystal as relaxed in r²SCAN", "program": "dft", "settings": {"functional": "r2SCAN"}, "run_in": "r²SCAN with spin–orbit coupling", "as_run": ["The DFT code calculated the crystal again in r²SCAN with spin–orbit coupling, self-consistently and with no atom moved."], "in_general": "The DFT code finds the band edges self-consistently with spin–orbit coupling, on the ground state's structure. A Rashba or other linear coefficient is half the slope at which the spins' branches part, from where time reversal joins them. In r²SCAN, split-off energies lie typically 5% under the measurements in Carrier and Wei (arXiv:cond-mat/0403409). One giant Rashba splitting matches Sakano's photoemission (arXiv:1205.3005). The gaps are too narrow. The DFT code gives the levels and spins. Our own scripts take their differences and slopes, and take the crystal field out of a split-off energy by Hopfield's model."}, "notes": ["The DFT code calculated the crystal again in r²SCAN with spin–orbit coupling, self-consistently and with no atom moved."], "structure": {"cell": {"a": 5.76, "c": 10.828}, "sites": [["Cd", "4a", 0, 0, 0], ["Ge", "4b", 0, 0, 0.5], ["P", "8d", 0.2834, 0.25, 0.125]], "relaxed_in": "r²SCAN", "starting_structure": "a measured one from the Crystallography Open Database"}, "values": {"band_gap_with_spin–orbit_coupling_in_r²SCAN_in_eV": 1.25, "split-off_energy_of_the_valence_edge_in_r²SCAN_in_eV": null, "spin_splitting_at_the_valence_edge_in_r²SCAN_in_meV": 0, "linear_coefficient_of_the_valence_edge's_spin_splitting_in_r²SCAN_in_eV_Å": 0.03, "share_of_Rashba's_pattern_in_the_valence_edge's_spins_in_r²SCAN_in_%": 0, "share_of_the_valence_edge's_spins_on_one_axis_in_r²SCAN_in_%": null, "overall_share_of_the_valence_edge's_spins_on_one_axis_in_r²SCAN_in_%": null, "split-off_energy_of_the_conduction_edge_in_r²SCAN_in_eV": null, "spin_splitting_at_the_conduction_edge_in_r²SCAN_in_meV": 0, "linear_coefficient_of_the_conduction_edge's_spin_splitting_in_r²SCAN_in_eV_Å": 0.03, "share_of_Rashba's_pattern_in_the_conduction_edge's_spins_in_r²SCAN_in_%": 0, "share_of_the_conduction_edge's_spins_on_one_axis_in_r²SCAN_in_%": null, "overall_share_of_the_conduction_edge's_spins_on_one_axis_in_r²SCAN_in_%": null, "valley_splitting_of_the_valence_edge_in_r²SCAN_in_meV": 0}, "notes_on_the_results": {"notes": ["Band gap with the coupling: 1.25 eV, direct, at Γ, against 1.25 eV without it.", "Without the coupling, the valence edge at Γ has three levels within 232 meV. With it, the second pair of levels there lies 208 meV lower than the first, and the third 270 meV lower. The closest fit to one threefold level has a split-off energy of 84 meV. That doesn't count as a value, since unrelated levels can fit an energy so far under their spread by chance.", "Without the coupling, the conduction edge isn't a threefold level that lies clear of the other bands, so it gets no split-off energy.", "Spins at the valence edge: the band's two branches lie within 1 meV of each other. Near Γ they have no splitting that is linear in k, or one with a coefficient under 0.05 eV Å.", "Spins at the conduction edge: the band's two branches lie within 1 meV of each other. Near Γ they have no splitting that is linear in k, or one with a coefficient under 0.05 eV Å."]}, "run_times": {"this_calculation": ["r²SCAN+SOC single point with band energies (8 atoms, 75 k-points, with a search for the band edges over many further k-points): 32 s on 16 vCPUs (AMD EPYC)."]}}